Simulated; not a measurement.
{"formula": "ZrPd6Zn", "space_group": "P4/mmm", "property": "plasma frequency and Fermi velocity", "method": {"name": "r²SCAN", "program": "The DFT code and BoltzTraP2 26.3.1", "known_error": "In our tests on 28 metals, its plasma frequencies missed the measured ones by 13% in the median and were mostly too high, most of all in the magnets Fe and FeSn, at 1.7 and 2.6 times the measured."}, "notes": ["BoltzTraP2 interpolated the bands from 2652 irreducible k-points. The sums over the Fermi surface are at 300 K, without spin–orbit coupling. The plasma frequency is Drude's, unscreened. All electrons are taken to have one mean free path λ, which isn't calculated. Correlations that make electrons heavier are left out."], "structure": {"cell": {"a": 5.623, "c": 3.876}, "sites": [["Zr", "1a", 0, 0, 0], ["Pd", "2f", 0, 0.5, 0], ["Pd", "4k", 0.254, 0.254, 0.5], ["Zn", "1c", 0.5, 0.5, 0]], "relaxed_in": "r²SCAN", "starting_structure": "a calculated one from the Alexandria database"}, "values": {"plasma_frequency_eV": 3.94, "rms_fermi_velocity_1e5_m_per_s": 4.16, "resistivity_times_mean_free_path_1e-16_ohm_m2": 15.7, "lowest_plasma_frequency_eV": 3.79, "highest_plasma_frequency_eV": 4.22, "resistivity_times_mean_free_path_along_best_axis_1e-16_ohm_m2": 12.6, "resistivity_times_mean_free_path_along_worst_axis_1e-16_ohm_m2": 17.9}, "ground_state": {"method": "r²SCAN", "program": "dft", "energy_above_hull_meV_per_atom": 10, "magnetic_order": "none"}, "notes_on_the_results": {"notes": ["The plasma frequency is 3.79 eV in the ab plane and 4.22 along c, with a root mean square of 3.94. On their own k-mesh, these sums have 0.52 states per eV and atom at the Fermi level.", "The resistivity times λ is 17.9 × 10⁻¹⁶ Ω m² in the ab plane and 12.6 along c, with a harmonic mean of 15.7."]}, "run_times": {"this_property": ["r²SCAN single point with band energies, 2 runs (8 atoms, 350 k-points): 17 s (bands at 70 k-points) and 29 s (bands at 180 k-points) on 4 vCPUs (AMD EPYC).", "r²SCAN single point with band energies, 9 runs (8 atoms, 350 k-points): from 10 s (bands at 420 k-points) to 22 s (bands at 884 k-points) on 16 vCPUs (AMD EPYC), summing to 2.2 min.", "BoltzTraP2, band interpolation and Boltzmann transport, 5 runs (8 atoms, 6 bands): from 6 s (70 irreducible k-points) to 59 s (2,652 irreducible k-points) on 4 vCPUs (Intel Xeon), summing to 90 s.", "Together these used 44 vCPU-minutes."]}}